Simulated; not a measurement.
{"formula": "Cs6Co3Br14", "space_group": "P1", "property": "magnetic ground state among collinear orders", "method": {"name": "r²SCAN+U+rVV10 (U = 2.3 eV on Co)", "program": "dft", "known_error": "On oxides and halides with a U in our tests, it told rightly whether a magnet has a net moment or is an antiferromagnet in 158 of 184, missed measured ordered moments by 0.3 μB on average, and gave an order to 10 of 11 that really have none. Its competing phases and elements may have used any of our builds. Put on one zero, their energies agreed within 0.13 meV per atom in nine of ten, but about one magnetic run in fifty ended in another state."}, "notes": ["The moments are spins alone, and a site's is that within a sphere whose radius is about 0.4 of its atom's shortest bond.", "A label such as Co3 counts that element's sites, in the structure's order.", "The polarisation is averaged over about 0.1 eV.", "With a U, an order of the d orbitals can distort a crystal far more than it really does."], "caution": "Some of these results are doubtful; see the notes after them.", "structure": {"cell": {"a": 6.299, "b": 12.345, "c": 12.4, "alpha": 64.79, "beta": 87.86, "gamma": 86.71}, "sites": [["Cs", "1a", 0, 0, 0], ["Cs", "1a", 0.0014, 0.4694, 0.4117], ["Cs", "1a", 0.0541, 0.6082, 0.9165], ["Cs", "1a", 0.5313, 0.2247, 0.14], ["Cs", "1a", 0.5442, 0.699, 0.5554], ["Cs", "1a", 0.5684, 0.0963, 0.6292], ["Co", "1a", 0.0915, 0.0007, 0.4353], ["Co", "1a", 0.2752, 0.3478, 0.7739], ["Co", "1a", 0.5503, 0.6979, 0.1164], ["Br", "1a", 0.0422, 0.2988, 0.9741], ["Br", "1a", 0.0505, 0.2339, 0.7062], ["Br", "1a", 0.0608, 0.5392, 0.6644], ["Br", "1a", 0.1626, 0.8857, 0.6447], ["Br", "1a", 0.1722, 0.6977, 0.143], ["Br", "1a", 0.1805, 0.2039, 0.3819], ["Br", "1a", 0.2355, 0.9199, 0.3007], ["Br", "1a", 0.4855, 0.156, 0.8862], ["Br", "1a", 0.5016, 0.4034, 0.5713], ["Br", "1a", 0.512, 0.4556, 0.8424], ["Br", "1a", 0.6252, 0.8233, 0.9092], ["Br", "1a", 0.6646, 0.4936, 0.1662], ["Br", "1a", 0.6903, 0.7795, 0.243], ["Br", "1a", 0.721, 0.994, 0.4071]], "relaxed_in": "r²SCAN+U+rVV10 (U = 2.3 eV on Co)", "starting_structure": "a calculated one from the Alexandria database"}, "values": {"magnetic_order": "ferromagnetic", "kind_of_order_is_decided_in_this_method": false, "net_moment_μB_per_formula_unit": 7.0, "magnetisation_T": 0.094, "site_moments_μB": {"Co3": 2.55, "Co1": 2.54, "Co2": 2.31, "Br13": -0.1, "Br7": -0.08, "Br6": 0.03, "Br4": 0.03, "Br10": -0.13, "Br8": -0.09, "Br3": -0.08, "Br1": -0.04, "Br2": -0.11}, "spin_polarisation_at_fermi_level_percent": 90, "whole_band_gap_of_the_insulating_spin_eV": 2.47, "list_of_orders": [{"order": "spins opposed in none of the Co–Co pairs at 6.46 Å, all at 7.39 Å and all at 7.54 Å", "energy_meV_per_magnetic_atom": -2.8}, {"order": "spins opposed in none of the Co–Co pairs at 6.46 Å, 2/3 at 7.39 Å and 2/3 at 7.54 Å", "energy_meV_per_magnetic_atom": -2.3}, {"order": "spins opposed in none of the Co–Co pairs at 6.46 Å, all at 7.39 Å and none at 7.54 Å", "energy_meV_per_magnetic_atom": -2.2}, {"order": "spins opposed in none of the Co–Co pairs at 6.46 Å, none at 7.39 Å and all at 7.54 Å", "energy_meV_per_magnetic_atom": -1.9}, {"order": "spins opposed in all of the Co–Co pairs at 6.46 Å, none at 7.39 Å and all at 7.54 Å", "energy_meV_per_magnetic_atom": -0.3}, {"order": "parallel spins", "energy_meV_per_magnetic_atom": 0}]}, "ground_state": {"method": "r²SCAN+U+rVV10", "program": "dft", "energy_above_hull_meV_per_atom": 104}, "notes_on_the_results": {"notes": ["By their coarse meshes of k-points, the list's energies can be several meV off.", "The crystal's relaxation began in space group P3 with 23 atoms in the primitive cell, and didn't keep that symmetry.", "The magnetic order is undecided, since the lowest states are too close to rank with confidence. One of them has a net moment of 3.7 μB per formula unit, and the values are for another.", "This is the lowest state found from 26 collinear starts. The list's distances and energies, per Co, are from rougher runs with fewer k-points, on the structure to which parallel spins first relaxed. With the two compared states relaxed and with the full k-points, the best other state lies 0.2 meV per Co higher. The list leaves out further states, from −1.8 up.", "Parallel spins gain 11.7 meV per Co on leaving the crystal's symmetry, under which the electrons share a degenerate level's orbitals equally. That comes from filling some of those orbitals rather than others, together with the distortion, and mostly from the filling if the atoms hardly move.", "The electrons with a U may settle in several states, and this is the lowest that a search found in this cell. The orbitals with a U have less symmetry than the starting structure, and the atoms were free to follow.", "In r²SCAN+U+rVV10, a start from 1 μB on Co relaxes to a state with 0.1 μB on at least one such atom. That lies 7.6 meV per atom above the state to which high parallel spins relax, and its other orders weren't searched. The balance between spin states depends strongly on the U, so the real crystal may be in another.", "The ground state's Fermi level lies about 0.3 eV below a gap of about 2.1 eV, with 2 holes between them for every 23 atoms. It is a half-metal, with its gap in the minority spin. The polarisation's average reaches an edge of that gap, so the polarisation isn't a half-metal's 100% in the other spin, and the crystal may only be near one.", "The crystal comes out as a metal with its U, which suits insulators: a U favours moments, and an order of charges or orbitals that would open a gap can be missed."]}}